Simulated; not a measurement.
{"formula": "Li6Y(BO3)3", "space_group": "P2_1/c", "property": "band gap", "method": {"name": "HSE06, without phonons or spin–orbit coupling, but for the values that name the coupling", "program": "dft"}, "values": {"band_gap_eV": 6.59, "gap_type": "direct", "valence_top_at": "Γ", "conduction_bottom_at": "Γ", "least_direct_gap_eV": 6.59, "band_gap_with_spin_orbit_eV": 6.59}, "structure": {"cell": {"a": 7.163, "b": 16.329, "c": 6.627, "beta": 105.3}, "sites": [["Li", "4e", 0.0461, 0.0299, 0.1705], ["Li", "4e", 0.0604, 0.7047, 0.0466], ["Li", "4e", 0.1935, 0.5345, 0.0558], ["Li", "4e", 0.2148, 0.2057, 0.8659], ["Li", "4e", 0.3635, 0.0527, 0.9175], ["Li", "4e", 0.4291, 0.0035, 0.3238], ["Y", "4e", 0.4196, 0.69, 0.8476], ["B", "4e", 0.0594, 0.615, 0.689], ["B", "4e", 0.2138, 0.1208, 0.4993], ["B", "4e", 0.4151, 0.635, 0.3382], ["O", "4e", 0.0358, 0.0881, 0.4136], ["O", "4e", 0.0771, 0.6981, 0.7283], ["O", "4e", 0.1075, 0.0783, 0.9241], ["O", "4e", 0.2228, 0.5681, 0.771], ["O", "4e", 0.2396, 0.2026, 0.5566], ["O", "4e", 0.3513, 0.6851, 0.1656], ["O", "4e", 0.3804, 0.0739, 0.5392], ["O", "4e", 0.4112, 0.5524, 0.3236], ["O", "4e", 0.493, 0.6734, 0.5286]], "relaxed_in": "r²SCAN", "starting_structure": "a measured one from the Crystallography Open Database"}, "ground_state": {"method": "r²SCAN", "program": "dft", "energy_above_hull_meV_per_atom": 5, "band_gap_eV": 5.42, "magnetic_order": "none"}, "notes_on_the_results": {"notes": ["Spin–orbit coupling doesn't change the gap in r²SCAN on this structure, and so is taken not to change HSE06's."], "on_the_method": {"known_error": "In our tests on 19 crystals other than halides to which it gave over 6 eV, HSE06 missed the measured gap, mostly an edge of absorption, by 0.65 eV on average, and was usually too narrow."}}, "run_times": {"this_property": ["HSE06 single point with band energies (76 atoms, 10 k-points, bands at 6 k-points): 43 s on 32 vCPUs (AMD EPYC).", "r²SCAN+SOC single point with band energies (76 atoms, 16 k-points, with a search for the band edges over many further k-points): 53 s on 16 vCPUs (AMD EPYC).", "Together these used 37 vCPU-minutes.", "Of these, the runs added for a study of the band edges with spin–orbit coupling (methods run: r²SCAN+SOC) used 14 vCPU-minutes.", "A calculation may also rest on runs that weren't added for it."]}}